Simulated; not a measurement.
{"formula": "SrCo3Pd4O12", "space_group": "Im-3", "property": "magnetic ground state among collinear orders", "method": {"name": "r²SCAN+U (U = 2.3 eV on Co)", "program": "dft", "known_error": "On oxides and halides with a U in our tests, it told rightly whether a magnet has a net moment or is an antiferromagnet in 158 of 184, missed measured ordered moments by 0.3 μB on average, and gave an order to 10 of 11 that really have none. Its competing phases and elements may have used any of our builds. Put on one zero, their energies agreed within 0.13 meV per atom in nine of ten, but about one magnetic run in fifty ended in another state."}, "notes": ["The moments are spins alone, and a site's is that within a sphere whose radius is about 0.4 of its atom's shortest bond."], "caution": "Some of these results are doubtful; see the notes after them.", "structure": {"cell": {"a": 7.535}, "sites": [["Sr", "2a", 0, 0, 0], ["Co", "6b", 0, 0.5, 0.5], ["Pd", "8c", 0.25, 0.25, 0.25], ["O", "24g", 0, 0.1725, 0.3174]], "relaxed_in": "r²SCAN+U (U = 2.3 eV on Co)", "starting_structure": "a calculated one from the Open Quantum Materials Database"}, "values": {"magnetic_order": "antiferromagnetic", "kind_of_order_is_decided_in_this_method": true, "net_moment_μB_per_formula_unit": 0.0, "site_moments_μB": {"Co": [2.11, -2.11]}, "list_of_orders": [{"order": "parallel spins", "energy_meV_per_magnetic_atom": 0}, {"order": "the ground state's order (spins opposed in all of the Co–Co pairs at 3.77 Å)", "energy_meV_per_magnetic_atom": 1.5}, {"order": "spins opposed in 1/3 of the Co–Co pairs at 3.77 Å", "energy_meV_per_magnetic_atom": 7.8}, {"order": "spins opposed in 2/3 of the Co–Co pairs at 3.77 Å", "energy_meV_per_magnetic_atom": 9.7}]}, "ground_state": {"method": "r²SCAN+U", "program": "dft", "energy_above_hull_meV_per_atom": 77}, "notes_on_the_results": {"notes": ["By their coarse meshes of k-points, the list's energies can be several meV off.", "Spins are opposed in all of the Co–Co pairs at 3.77 Å and in none at 5.33 Å. The spins form alternating (111) layers, 2.2 Å apart.", "This is the lowest state found from 14 collinear starts. The list's distances and energies, per Co, are from rougher runs with fewer k-points, on the structure relaxed from parallel spins. With the full k-points, and relaxed only where that promised a gain, this state lies 4.1 meV per Co below parallel spins. Relaxing this order promised next to no gain, so its structure is the one to which the parallel start relaxed. The list leaves out the state without moments, which lies at +1551.", "The electrons with a U may settle in several states, and this is the lowest that a search found in this cell.", "The crystal comes out as a metal with its U, which suits insulators: a U favours moments, and an order of charges or orbitals that would open a gap can be missed."]}}